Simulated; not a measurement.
{"material": "amorphous Hf₀.₇Ge₀.₃O₂ on monolayer MoSe₂", "family": "amorphous insulators on monolayer channels", "design": {"channel": "MoSe2", "host": "Hf", "guest": "Ge", "share": 0.3, "nitrogen": 0}, "what": "one periodic stack of amorphous Hf₀.₇Ge₀.₃O₂ and monolayer MoSe₂, with two interfaces", "formula": "Hf28Mo12Ge12H8O84Se24", "method": "A stack is periodic, with one perfect trigonal prismatic sheet of 12 formula units between the two faces of a film of the insulator. The film was melted and quenched alone by the learned potential PET-MAD, with every mass set to 25 u, and four hydrogens on each face, which extra anions balance (two H₂O in an oxide). Restraints kept it within 21 Å, the anions apart, and each hydrogen on an anion near its face. That potential, with D3's dispersion, laid the sheet on the film and set the stack's height. Then r²SCAN+rVV10 relaxed its atoms for up to about eight steps at Γ, and r²SCAN at one other k-point lined up the sheet and the film's middle by the potentials at their atoms. The insulator's edges are medians over 6 cells of the glass alone, which PET-MAD quenched and r²SCAN relaxed. They are from PBE0 with 1/ε∞ of exact exchange, in one snapshot of PET-MAD's zero-point and 300 K vibrations. The sheet is cut from the 2H crystal, as r²SCAN+rVV10 relaxes that. Its edges are the free sheet's in HSE06, each moved as spin–orbit coupling moves r²SCAN's. The code is our DFT code, but for the crystal, the spin–orbit shifts and the glass's ε∞, which are VASP's.", "check_against_measurements": {"summary": "This method failed its check, against 20 barriers for holes by photoemission on MoS₂ and WS₂ of one or more layers. A change of insulator was 1.31 eV off (root mean square), where 0.5 was allowed and predicting no change gives 1.28. The values were 1.0 eV off, and the worst, one each of TiO₂ and ZnO, 2.5 eV. Three changes of channel on silica were 0.95 eV off, against 0.57. Six conduction edges by internal photoemission were from 0.4 eV too low to 1.4 eV too high. These figures are from before hydrogen was tethered to the anions in the melt. The channel's gap, which the barrier for electrons subtracts, is unchecked, as are the density, the permittivity and the bonds.", "properties": {}}, "caveats": ["The barriers rest on the dipoles of the film's faces, which the potential and the assumed amount of hydrogen set, and the standard errors leave that out. The potential feels no long-range field, and nothing keeps a film unpolarised. So a stack's barriers are for the film's middle, between faces whose own can differ by 2 eV. An insulator that is grown on a sheet may meet it quite differently, and its screening of the sheet's gap isn't included.", "A stack has a gap if r²SCAN gives it over 0.3 eV at its one k-point. The others are averaged in, and the mean is unsound if they are the majority.", "By our own rule, a cell is partly crystallised if its cations' strongest Bragg peak is over half a perfect crystal's. Glassy ones have 0.15 to 0.4 of it, and some lie between.", "The hybrid's gaps of these glasses can miss those of real films by about 2 eV either way. Silica's is 9.9 eV against a measured 8.9 (Afanas'ev and Stesmans, 2000).", "The quick quench leaves defects in some films, such as molecules of water, or silicon with under four anions."], "this_stack": {"electron_barrier_ev": 1.15, "hole_barrier_ev": 3.11, "r2scan_gap_at_one_k_point_ev": 2.001}, "mean_of_all_stacks": {"electron_barrier_ev": 1.415, "hole_barrier_ev": 2.844, "percent_with_a_gap": 100.0}, "partly_crystallised": false, "strongest_bragg_peak_of_the_cations": 0.302, "closest_pair_across_without_hydrogen": {"atoms": "Se–O", "angstrom": 3.01}, "hydrogens_on_no_anion": 0, "oxygens_with_two_or_more_hydrogens": 1, "quench_ps": 14.7, "structure_from_learned_potential": {"lattice_angstrom": [[11.46, 0.0, 0.0], [-5.73, 9.924, 0.0], [0.0, 0.0, 25.883]], "sites_fractional": [["Mo", 0.1676, 0.6594, 0.0596], ["Se", 0.8355, 0.3276, 0.9943], ["Se", 0.8335, 0.3267, 0.1225], ["Mo", 0.3345, 0.9934, 0.0583], ["Se", 0.0023, 0.6606, 0.9951], ["Se", 0.0004, 0.6601, 0.123], ["Mo", 0.1683, 0.1601, 0.0586], ["Se", 0.8356, 0.8271, 0.9953], ["Se", 0.836, 0.8276, 0.1232], ["Mo", 0.3339, 0.4926, 0.0594], ["Se", 0.0009, 0.1598, 0.9952], ["Se", 0.0021, 0.1602, 0.1227], ["Mo", 0.502, 0.8274, 0.0601], ["Se", 0.167, 0.4929, 0.9957], ["Se", 0.1673, 0.4925, 0.1234], ["Mo", 0.5019, 0.3281, 0.0578], ["Se", 0.1677, 0.993, 0.9945], ["Se", 0.1691, 0.9943, 0.1225], ["Mo", 0.6704, 0.6604, 0.0595], ["Se", 0.3341, 0.3278, 0.9945], ["Se", 0.3354, 0.3263, 0.1225], ["Mo", 0.8351, 0.9934, 0.0593], ["Se", 0.5036, 0.6609, 0.9971], ["Se", 0.5017, 0.6594, 0.1234], ["Mo", 0.6682, 0.1607, 0.0581], ["Se", 0.3351, 0.8247, 0.9961], ["Se", 0.3345, 0.8281, 0.1234], ["Mo", 0.8347, 0.4936, 0.0587], ["Se", 0.5012, 0.1602, 0.9939], ["Se", 0.5012, 0.1617, 0.1208], ["Mo", 0.0019, 0.8274, 0.059], ["Se", 0.6697, 0.4952, 0.9944], ["Se", 0.6678, 0.4923, 0.1227], ["Mo", 0.0007, 0.3263, 0.0591], ["Se", 0.6676, 0.9922, 0.9953], ["Se", 0.6688, 0.9956, 0.1231], ["Hf", 0.7064, 0.6337, 0.6656], ["Hf", 0.8148, 0.5039, 0.5859], ["O", 0.1172, 0.8582, 0.619], ["Ge", 0.4457, 0.6525, 0.6715], ["O", 0.1369, 0.4595, 0.7873], ["O", 0.4658, 0.0252, 0.5072], ["O", 0.3516, 0.3155, 0.5223], ["Hf", 0.8827, 0.2744, 0.6685], ["O", 0.8472, 0.4934, 0.8189], ["Hf", 0.6556, 0.7536, 0.5488], ["O", 0.7458, 0.5983, 0.7374], ["Ge", 0.4005, 0.8414, 0.7415], ["O", 0.0242, 0.7814, 0.8532], ["Ge", 0.0705, 0.176, 0.4212], ["O", 0.015, 0.688, 0.7425], ["Hf", 0.9116, 0.0256, 0.6152], ["O", 0.6976, 0.7324, 0.4719], ["O", 0.9982, 0.2441, 0.3768], ["O", 0.6793, 0.6126, 0.8297], ["O", 0.4012, 0.9767, 0.7735], ["O", 0.0451, 0.5926, 0.4405], ["O", 0.6665, 0.1426, 0.3199], ["O", 0.3919, 0.1866, 0.5959], ["Hf", 0.1314, 0.9115, 0.4215], ["Ge", 0.4443, 0.9976, 0.4359], ["O", 0.3352, 0.275, 0.7322], ["O", 0.2717, 0.8345, 0.4469], ["O", 0.6136, 0.3295, 0.7546], ["O", 0.9403, 0.867, 0.7673], ["O", 0.3942, 0.6531, 0.449], ["O", 0.0935, 0.8058, 0.3602], ["Hf", 0.1972, 0.4372, 0.6239], ["O", 0.6955, 0.9476, 0.5935], ["O", 0.3247, 0.9354, 0.8911], ["O", 0.2518, 0.2803, 0.4234], ["Hf", 0.703, 0.3067, 0.4805], ["O", 0.4388, 0.1993, 0.3288], ["O", 0.3392, 0.0676, 0.418], ["Hf", 0.4984, 0.4313, 0.5756], ["Hf", 0.3256, 0.4551, 0.4785], ["O", 0.6167, 0.1332, 0.4267], ["O", 0.4781, 0.5714, 0.5345], ["O", 0.256, 0.7546, 0.7044], ["O", 0.5181, 0.8493, 0.688], ["Hf", 0.3192, 0.6083, 0.8212], ["Hf", 0.8698, 0.6762, 0.8035], ["O", 0.0568, 0.0259, 0.4012], ["Ge", 0.9498, 0.6151, 0.4859], ["O", 0.1712, 0.4129, 0.548], ["Hf", 0.0457, 0.4504, 0.3963], ["O", 0.5384, 0.5985, 0.7128], ["O", 0.7056, 0.1964, 0.8148], ["O", 0.3464, 0.3816, 0.627], ["O", 0.1016, 0.0757, 0.6017], ["O", 0.2109, 0.703, 0.8044], ["O", 0.7432, 0.1714, 0.5235], ["Hf", 0.0417, 0.8777, 0.5527], ["O", 0.4471, 0.4361, 0.3346], ["O", 0.8687, 0.887, 0.5566], ["O", 0.9931, 0.1553, 0.4819], ["O", 0.4691, 0.8756, 0.3976], ["O", 0.8655, 0.3113, 0.4417], ["O", 0.34, 0.6281, 0.6184], ["O", 0.618, 0.6961, 0.3752], ["O", 0.2159, 0.6055, 0.367], ["O", 0.9482, 0.2227, 0.5963], ["Hf", 0.9799, 0.3026, 0.5172], ["Hf", 0.2084, 0.8644, 0.8315], ["O", 0.604, 0.4241, 0.6444], ["O", 0.5036, 0.1217, 0.2346], ["O", 0.1891, 0.0048, 0.506], ["Ge", 0.3081, 0.7198, 0.4145], ["O", 0.5876, 0.6954, 0.6265], ["Hf", 0.0141, 0.8089, 0.6828], ["Hf", 0.2101, 0.349, 0.7502], ["Hf", 0.1044, 0.575, 0.7327], ["O", 0.9798, 0.67, 0.5517], ["Hf", 0.6834, 0.5923, 0.4173], ["Ge", 0.5695, 0.2061, 0.293], ["O", 0.6576, 0.1441, 0.6865], ["O", 0.9868, 0.7862, 0.4722], ["O", 0.1257, 0.2689, 0.6786], ["O", 0.8951, 0.4324, 0.5278], ["Hf", 0.4175, 0.1641, 0.7626], ["Hf", 0.5607, 0.4921, 0.7781], ["O", 0.6462, 0.3876, 0.3901], ["O", 0.053, 0.4649, 0.6619], ["O", 0.7562, 0.9934, 0.4008], ["O", 0.8212, 0.6196, 0.3576], ["Hf", 0.6139, 0.8197, 0.4255], ["O", 0.465, 0.3024, 0.8247], ["Hf", 0.3724, 0.1515, 0.5194], ["O", 0.5474, 0.0411, 0.6026], ["O", 0.8917, 0.3714, 0.7364], ["O", 0.7039, 0.6017, 0.5738], ["Ge", 0.6404, 0.997, 0.6536], ["O", 0.6809, 0.384, 0.2821], ["O", 0.7736, 0.52, 0.473], ["Hf", 0.4317, 0.2833, 0.396], ["O", 0.1289, 0.0196, 0.7031], ["Hf", 0.5719, 0.2283, 0.636], ["O", 0.8178, 0.0648, 0.6762], ["O", 0.0719, 0.1713, 0.7834], ["O", 0.4118, 0.1388, 0.6855], ["O", 0.6216, 0.3334, 0.5549], ["O", 0.7836, 0.3387, 0.6272], ["O", 0.2867, 0.5356, 0.7081], ["O", 0.4881, 0.4696, 0.4343], ["O", 0.8808, 0.6218, 0.6489], ["Ge", 0.6075, 0.0152, 0.5408], ["Hf", 0.2581, 0.1818, 0.6549], ["Ge", 0.771, 0.4559, 0.3394], ["O", 0.375, 0.4727, 0.7999], ["O", 0.3377, 0.6262, 0.8949], ["O", 0.5924, 0.8747, 0.5061], ["Ge", 0.077, 0.028, 0.7679], ["O", 0.886, 0.398, 0.3467], ["Hf", 0.7802, 0.1671, 0.381], ["O", 0.8622, 0.841, 0.6599], ["O", 0.4626, 0.7671, 0.7838], ["O", 0.1347, 0.4143, 0.4562], ["O", 0.2222, 0.0394, 0.8001], ["Ge", 0.7672, 0.3505, 0.7819], ["O", 0.5096, 0.2638, 0.466], ["H", 0.561, 0.0899, 0.2211], ["H", 0.0021, 0.741, 0.3494], ["H", 0.4791, 0.4268, 0.3012], ["H", 0.4903, 0.5327, 0.3432], ["H", 0.4201, 0.9702, 0.8929], ["H", 0.3952, 0.2942, 0.8477], ["H", 0.7698, 0.1655, 0.8145], ["H", 0.4041, 0.6378, 0.9203]]}, "structure_after_r2scan": {"lattice_angstrom": [[11.46, 0.0, 0.0], [-5.73, 9.924, 0.0], [0.0, 0.0, 25.883]], "sites_fractional": [["Mo", 0.1513, 0.5779, 0.0586], ["Se", 0.8188, 0.2451, 0.9938], ["Se", 0.8178, 0.2446, 0.1225], ["Mo", 0.3165, 0.911, 0.0585], ["Se", 0.985, 0.5784, 0.9941], ["Se", 0.9842, 0.5777, 0.1226], ["Mo", 0.1514, 0.078, 0.0585], ["Se", 0.8186, 0.7446, 0.994], ["Se", 0.8182, 0.7448, 0.1228], ["Mo", 0.317, 0.4104, 0.0585], ["Se", 0.9847, 0.0778, 0.9942], ["Se", 0.9844, 0.0778, 0.1225], ["Mo", 0.4841, 0.7455, 0.0586], ["Se", 0.1512, 0.4115, 0.9941], ["Se", 0.1511, 0.4111, 0.1228], ["Mo", 0.4854, 0.2461, 0.0582], ["Se", 0.1501, 0.9111, 0.9942], ["Se", 0.1507, 0.9114, 0.1229], ["Mo", 0.6527, 0.5781, 0.0585], ["Se", 0.3177, 0.2446, 0.994], ["Se", 0.3185, 0.2446, 0.1227], ["Mo", 0.8176, 0.9107, 0.0583], ["Se", 0.4853, 0.5778, 0.9954], ["Se", 0.4847, 0.5779, 0.1225], ["Mo", 0.6527, 0.0778, 0.0579], ["Se", 0.3168, 0.746, 0.9949], ["Se", 0.3173, 0.745, 0.123], ["Mo", 0.8177, 0.4112, 0.0582], ["Se", 0.4854, 0.0785, 0.9946], ["Se", 0.4851, 0.0777, 0.1211], ["Mo", 0.9845, 0.7449, 0.0585], ["Se", 0.6521, 0.412, 0.9938], ["Se", 0.6517, 0.4113, 0.1228], ["Mo", 0.9849, 0.2449, 0.0583], ["Se", 0.6509, 0.9104, 0.9938], ["Se", 0.6516, 0.9116, 0.1226], ["Hf", 0.7122, 0.6585, 0.6656], ["Hf", 0.8197, 0.5283, 0.5857], ["O", 0.1256, 0.8833, 0.6194], ["Ge", 0.4491, 0.6736, 0.6709], ["O", 0.1394, 0.476, 0.787], ["O", 0.4736, 0.0516, 0.507], ["O", 0.3571, 0.3397, 0.5225], ["Hf", 0.8856, 0.296, 0.6678], ["O", 0.8475, 0.5121, 0.8179], ["Hf", 0.6615, 0.7785, 0.5487], ["O", 0.7503, 0.6189, 0.7369], ["Ge", 0.4014, 0.8581, 0.7408], ["O", 0.0258, 0.7973, 0.8529], ["Ge", 0.0761, 0.2008, 0.4209], ["O", 0.0198, 0.71, 0.7435], ["Hf", 0.9163, 0.0466, 0.6163], ["O", 0.7047, 0.7593, 0.4722], ["O", 0.0047, 0.2694, 0.3767], ["O", 0.6796, 0.6311, 0.8289], ["O", 0.4009, 0.993, 0.7719], ["O", 0.0502, 0.6168, 0.4407], ["O", 0.6721, 0.1697, 0.3192], ["O", 0.3984, 0.211, 0.5961], ["Hf", 0.1387, 0.9366, 0.4224], ["Ge", 0.4514, 0.0243, 0.436], ["O", 0.3376, 0.2927, 0.7318], ["O", 0.2781, 0.8599, 0.4476], ["O", 0.6154, 0.3502, 0.7509], ["O", 0.9418, 0.8875, 0.768], ["O", 0.4004, 0.6778, 0.4489], ["O", 0.1016, 0.8325, 0.3606], ["Hf", 0.2013, 0.4581, 0.6241], ["O", 0.7, 0.9698, 0.5937], ["O", 0.3208, 0.9375, 0.8903], ["O", 0.2575, 0.3056, 0.4236], ["Hf", 0.7084, 0.3327, 0.4797], ["O", 0.4482, 0.2259, 0.3303], ["O", 0.3456, 0.0931, 0.4183], ["Hf", 0.5036, 0.4564, 0.5757], ["Hf", 0.3307, 0.4798, 0.4793], ["O", 0.6226, 0.16, 0.4259], ["O", 0.4839, 0.5964, 0.5344], ["O", 0.2557, 0.7713, 0.7042], ["O", 0.5198, 0.8702, 0.6875], ["Hf", 0.322, 0.6245, 0.8218], ["Hf", 0.8711, 0.6966, 0.8037], ["O", 0.0638, 0.0505, 0.402], ["Ge", 0.957, 0.6397, 0.4869], ["O", 0.177, 0.4348, 0.5479], ["Hf", 0.0525, 0.4758, 0.3964], ["O", 0.5434, 0.6215, 0.7122], ["O", 0.6946, 0.2135, 0.8109], ["O", 0.35, 0.402, 0.627], ["O", 0.1063, 0.0971, 0.6012], ["O", 0.2121, 0.7173, 0.8043], ["O", 0.7493, 0.1967, 0.5232], ["Hf", 0.0492, 0.9034, 0.5534], ["O", 0.4605, 0.465, 0.3353], ["O", 0.8743, 0.9098, 0.5575], ["O", 0.9978, 0.1796, 0.4815], ["O", 0.475, 0.9009, 0.398], ["O", 0.8714, 0.3364, 0.4417], ["O", 0.3434, 0.6489, 0.6177], ["O", 0.6251, 0.7223, 0.3759], ["O", 0.2227, 0.6318, 0.3675], ["O", 0.953, 0.2454, 0.5962], ["Hf", 0.9845, 0.3259, 0.5173], ["Hf", 0.2092, 0.8792, 0.8307], ["O", 0.6097, 0.4493, 0.6439], ["O", 0.5117, 0.165, 0.2324], ["O", 0.1964, 0.0287, 0.5062], ["Ge", 0.3144, 0.7456, 0.415], ["O", 0.5916, 0.717, 0.626], ["Hf", 0.0215, 0.8295, 0.6828], ["Hf", 0.2135, 0.3675, 0.7498], ["Hf", 0.1051, 0.5922, 0.7338], ["O", 0.9861, 0.6957, 0.5526], ["Hf", 0.6899, 0.6191, 0.4185], ["Ge", 0.5774, 0.236, 0.2924], ["O", 0.6617, 0.1665, 0.6863], ["O", 0.9928, 0.8103, 0.4723], ["O", 0.1293, 0.2874, 0.6781], ["O", 0.9024, 0.4582, 0.5278], ["Hf", 0.4199, 0.182, 0.7625], ["Hf", 0.5639, 0.5125, 0.7766], ["O", 0.6554, 0.4131, 0.3925], ["O", 0.0565, 0.4841, 0.6622], ["O", 0.7615, 0.0196, 0.3999], ["O", 0.8288, 0.6467, 0.3594], ["Hf", 0.621, 0.8466, 0.4256], ["O", 0.4704, 0.3233, 0.8232], ["Hf", 0.3789, 0.1765, 0.52], ["O", 0.5526, 0.0646, 0.6025], ["O", 0.8941, 0.3943, 0.7357], ["O", 0.7097, 0.6265, 0.5736], ["Ge", 0.6441, 0.0192, 0.6537], ["O", 0.688, 0.4147, 0.284], ["O", 0.78, 0.5463, 0.4749], ["Hf", 0.4381, 0.3092, 0.3966], ["O", 0.1316, 0.0402, 0.7033], ["Hf", 0.5772, 0.2532, 0.6368], ["O", 0.8211, 0.0859, 0.6763], ["O", 0.0776, 0.1916, 0.7837], ["O", 0.4151, 0.1586, 0.6852], ["O", 0.6262, 0.3573, 0.5548], ["O", 0.7882, 0.3633, 0.6271], ["O", 0.29, 0.5533, 0.7065], ["O", 0.4955, 0.4948, 0.4355], ["O", 0.8861, 0.6447, 0.6489], ["Ge", 0.6139, 0.0405, 0.541], ["Hf", 0.2625, 0.2019, 0.6549], ["Ge", 0.7783, 0.4829, 0.3411], ["O", 0.3787, 0.4926, 0.7979], ["O", 0.3507, 0.6321, 0.8948], ["O", 0.5984, 0.9002, 0.506], ["Ge", 0.0802, 0.0473, 0.7685], ["O", 0.892, 0.4233, 0.3473], ["Hf", 0.7861, 0.1934, 0.3803], ["O", 0.8695, 0.8638, 0.6603], ["O", 0.4622, 0.7823, 0.7828], ["O", 0.1399, 0.4394, 0.4565], ["O", 0.2251, 0.0571, 0.8], ["Ge", 0.7666, 0.371, 0.7801], ["O", 0.5145, 0.2886, 0.4665], ["H", 0.5497, 0.1118, 0.2201], ["H", 0.0108, 0.7701, 0.3486], ["H", 0.4926, 0.4559, 0.3018], ["H", 0.5004, 0.5616, 0.3433], ["H", 0.406, 0.9656, 0.9066], ["H", 0.4053, 0.3157, 0.8485], ["H", 0.7581, 0.1937, 0.8273], ["H", 0.4086, 0.6192, 0.9183]]}, "definitions": "The barrier for holes is the channel's valence edge less the insulator's, and that for electrons is the insulator's conduction edge less the channel's. By our own rule, the glass's valence edge passes over one filled level for every 20 anions, which in oxides usually puts it 0.2 to 0.7 eV under the highest, and with nitrogen can put it further. Its conduction edge passes over up to as many empty levels that are spread over fewer than ten atoms.", "run_times": ["r²SCAN and HSE06 on the channel in our DFT code, 2 runs (3 to 12 atoms): 10 to 58 s each on 16 vCPUs (AMD EPYC).", "melt, quench and vibrations of the glass with PET-MAD, 6 runs (102 atoms): 838 to 933 s each on 4 vCPUs (Intel Xeon).", "r²SCAN relaxation of the glass in our DFT code, 6 runs (102 atoms): 213 to 309 s each on 16 vCPUs (AMD EPYC).", "levels of the glass in our DFT code, once with HSE06 and twice with dielectric-dependent PBE0, 6 runs (102 atoms): 456 to 827 s each on 16 vCPUs (AMD EPYC, Intel Xeon).", "melt and quench of the film with PET-MAD, 16 runs (132 atoms): 987 to 2,175 s each on 4 vCPUs (AMD EPYC, Intel Xeon).", "relaxation of the sheet on the film with PET-MAD and D3, 16 runs (168 atoms): 378 to 940 s each on 4 vCPUs (AMD EPYC, Intel Xeon).", "r²SCAN+rVV10 relaxation of the stack in our DFT code, 16 runs (168 atoms): 111 to 201 s each on 16 vCPUs (AMD EPYC)."]}